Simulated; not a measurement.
{"formula": "C8H13Br2NO4", "space_group": "P2_1", "property": "electric field gradients and quadrupole couplings", "method": {"name": "r²SCAN+rVV10", "program": "dft", "known_error": "In our tests on 74 crystals, 83 quadrupole couplings of various elements lay typically 10% from the measured ones, and within 25% four times in five, though small ones can be far off."}, "notes": ["The gradients are for atoms at rest. Vzz is the tensor's principal value of largest size. A coupling is the size of eQVzz/h, for the isotope's tabulated quadrupole moment Q (Stone, IAEA, INDC(NDS)-0833, 2021). A site's number counts its element's sites in the structure's order.", "Our tests had no ²H, and no ¹⁴N in a molecule. Where water or a CH₃, NH₃ or NH₄ group turns, a measured coupling is an average, and can be far smaller.", "The remaining notes are on the crystal's structure and ground state.", "In a crystal of molecules, the gap in r²SCAN+rVV10 was typically 35 to 45% narrower than by G₀W₀ in our tests."], "caution": "Some of these results are doubtful; see the notes after them.", "structure": {"cell": {"a": 6.125, "b": 9.231, "c": 9.805, "beta": 90.57}, "sites": [["C", "2a", 0.1283, 0.0072, 0.1944], ["C", "2a", 0.1465, 0.8585, 0.1304], ["C", "2a", 0.2084, 0.5, 0.3919], ["C", "2a", 0.2351, 0.6521, 0.4473], ["C", "2a", 0.2462, 0.7454, 0.2258], ["C", "2a", 0.2532, 0.8599, 0.9923], ["C", "2a", 0.305, 0.4955, 0.2495], ["C", "2a", 0.3072, 0.3865, 0.4859], ["H", "2a", 0.0524, 1.0047, 0.2939], ["H", "2a", 0.0475, 0.0826, 0.1253], ["H", "2a", 0.1516, 0.6673, 0.5435], ["H", "2a", 0.1726, 0.9387, 0.9262], ["H", "2a", 0.2366, 0.3919, 0.5876], ["H", "2a", 0.2462, 0.7535, 0.945], ["H", "2a", 0.2689, 0.394, 0.1977], ["H", "2a", 0.2796, 0.2786, 0.4444], ["H", "2a", 0.4106, 0.6694, 0.4637], ["H", "2a", 0.4245, 0.8912, 1.0042], ["H", "2a", 0.4231, 0.7673, 0.2368], ["H", "2a", 0.4824, 0.4069, 0.4942], ["H", "2a", 0.4829, 0.5074, 0.2608], ["O", "2a", 0.089, 0.8618, 0.6913], ["O", "2a", 0.1485, 0.7564, 0.3545], ["O", "2a", 0.1655, 0.0361, 0.5532], ["O", "2a", 0.2159, 0.6081, 0.1671], ["N", "2a", 0.037, 0.9645, 0.6195], ["Br", "2a", 0.1668, 0.3019, 0.8993], ["Br", "2a", 0.4204, 0.0919, 0.2272]], "relaxed_in": "r²SCAN+rVV10", "starting_structure": "a measured one from the Crystallography Open Database"}, "values": {"sites": {"C1": {"Vzz_1e21_V_per_m2": 4.63, "asymmetry": 0.38}, "C2": {"Vzz_1e21_V_per_m2": 4.49, "asymmetry": 0.2}, "C3": {"Vzz_1e21_V_per_m2": 4.15, "asymmetry": 0.13}, "C4": {"Vzz_1e21_V_per_m2": 3.89, "asymmetry": 0.39}, "C5": {"Vzz_1e21_V_per_m2": -3.2, "asymmetry": 0.88}, "C6": {"Vzz_1e21_V_per_m2": 1.39, "asymmetry": 0.12}, "C7": {"Vzz_1e21_V_per_m2": 3.86, "asymmetry": 0.52}, "C8": {"Vzz_1e21_V_per_m2": 1.57, "asymmetry": 0.13}, "H1": {"Vzz_1e21_V_per_m2": 2.8, "asymmetry": 0.04, "isotope": "2H", "quadrupole_coupling_size_MHz": 0.194, "highest_NQR_line_MHz": 0.147}, "H2": {"Vzz_1e21_V_per_m2": 2.74, "asymmetry": 0.03, "isotope": "2H", "quadrupole_coupling_size_MHz": 0.189, "highest_NQR_line_MHz": 0.144}, "H3": {"Vzz_1e21_V_per_m2": 2.73, "asymmetry": 0.09, "isotope": "2H", "quadrupole_coupling_size_MHz": 0.188, "highest_NQR_line_MHz": 0.146}, "H4": {"Vzz_1e21_V_per_m2": 2.77, "asymmetry": 0.04, "isotope": "2H", "quadrupole_coupling_size_MHz": 0.192, "highest_NQR_line_MHz": 0.146}, "H5": {"Vzz_1e21_V_per_m2": 2.76, "asymmetry": 0.06, "isotope": "2H", "quadrupole_coupling_size_MHz": 0.191, "highest_NQR_line_MHz": 0.146}, "H6": {"Vzz_1e21_V_per_m2": 2.84, "asymmetry": 0.03, "isotope": "2H", "quadrupole_coupling_size_MHz": 0.196, "highest_NQR_line_MHz": 0.149}, "H7": {"Vzz_1e21_V_per_m2": 2.69, "asymmetry": 0.07, "isotope": "2H", "quadrupole_coupling_size_MHz": 0.186, "highest_NQR_line_MHz": 0.143}, "H8": {"Vzz_1e21_V_per_m2": 2.75, "asymmetry": 0.05, "isotope": "2H", "quadrupole_coupling_size_MHz": 0.19, "highest_NQR_line_MHz": 0.145}, "H9": {"Vzz_1e21_V_per_m2": 2.59, "asymmetry": 0.07, "isotope": "2H", "quadrupole_coupling_size_MHz": 0.179, "highest_NQR_line_MHz": 0.137}, "H10": {"Vzz_1e21_V_per_m2": 2.74, "asymmetry": 0.04, "isotope": "2H", "quadrupole_coupling_size_MHz": 0.189, "highest_NQR_line_MHz": 0.144}, "H11": {"Vzz_1e21_V_per_m2": 2.39, "asymmetry": 0.02, "isotope": "2H", "quadrupole_coupling_size_MHz": 0.166, "highest_NQR_line_MHz": 0.125}, "H12": {"Vzz_1e21_V_per_m2": 2.71, "asymmetry": 0.05, "isotope": "2H", "quadrupole_coupling_size_MHz": 0.187, "highest_NQR_line_MHz": 0.143}, "H13": {"Vzz_1e21_V_per_m2": 2.55, "asymmetry": 0.07, "isotope": "2H", "quadrupole_coupling_size_MHz": 0.176, "highest_NQR_line_MHz": 0.135}, "O1": {"Vzz_1e21_V_per_m2": -22.0, "asymmetry": 0.59, "isotope": "17O", "quadrupole_coupling_size_MHz": 13.6, "highest_NQR_line_MHz": 3.85}, "O2": {"Vzz_1e21_V_per_m2": -18.2, "asymmetry": 0.92, "isotope": "17O", "quadrupole_coupling_size_MHz": 11.3, "highest_NQR_line_MHz": 3.02}, "O3": {"Vzz_1e21_V_per_m2": -22.3, "asymmetry": 0.56, "isotope": "17O", "quadrupole_coupling_size_MHz": 13.8, "highest_NQR_line_MHz": 3.93}, "O4": {"Vzz_1e21_V_per_m2": -18.2, "asymmetry": 0.94, "isotope": "17O", "quadrupole_coupling_size_MHz": 11.2, "highest_NQR_line_MHz": 3.0}, "N": {"Vzz_1e21_V_per_m2": -3.52, "asymmetry": 0.13, "isotope": "14N", "quadrupole_coupling_size_MHz": 1.74, "highest_NQR_line_MHz": 1.36}, "Br1": {"Vzz_1e21_V_per_m2": 72.7, "asymmetry": 0.02, "Vzz_axis": "towards a neighbouring C", "isotope": "79Br", "quadrupole_coupling_size_MHz": 542, "highest_NQR_line_MHz": 271}, "Br2": {"Vzz_1e21_V_per_m2": 74.0, "asymmetry": 0.02, "Vzz_axis": "towards a neighbouring C", "isotope": "79Br", "quadrupole_coupling_size_MHz": 552, "highest_NQR_line_MHz": 276}}}, "ground_state": {"method": "r²SCAN+rVV10", "program": "dft", "energy_above_hull_meV_per_atom": 364, "magnetic_order": "none"}, "notes_on_the_results": {"notes": ["By Löwdin's projections, Br1's p orbital along the axis of Vzz holds 1.24 electrons, and the two across it 1.95 each on average; Br2's p orbital along the axis of Vzz holds 1.23 electrons, and the two across it 1.96 each on average. These counts move charge from anions to cations, so they compare only between sites with like neighbours, and to about 0.03 electron. In our tests such counts followed large changes of a gradient, but not always those of about 10%.", "Where the asymmetry is near 1, Vzz's sign and axis say little.", "The remaining notes are on the crystal's structure and ground state.", "Its volume ends 7% smaller than in the measured structure from which it began. The calculation leaves out thermal and zero-point expansion."]}, "run_times": {"this_property": ["r²SCAN+rVV10 single point with electric field gradients (56 atoms, 72 k-points): 27 s on 16 vCPUs (AMD EPYC).", "r²SCAN+rVV10 single point (56 atoms, 72 k-points): 39 s on 16 vCPUs (AMD EPYC).", "Together these used 18 vCPU-minutes."]}}